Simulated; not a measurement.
{"material": "A free film of polar orthorhombic (Pca2₁) Hf0.5Zr0.5O2 with (100) faces, 6 layers of cations thick, in a 1×2 cell, at its crystal's own lattice, bare, doped with 1 × (1 Ge for Hf) in the cell", "series": ["A free film of Hf0.5Zr0.5O2, 6 layers of cations thick, with 4 in each, at its crystal's own lattice, doped with 1 × (1 Ge for Hf) in the cell. What changes is the phase and its face.", "A free film of a compound in the phase polar orthorhombic (Pca2₁) with (100) faces, 6 layers of cations thick, in a 1×2 cell, at its crystal's own lattice, bare, doped with 1 × (1 Ge for the host's cation) in the cell. What changes is the compound.", "A free film of polar orthorhombic (Pca2₁) Hf0.5Zr0.5O2 with (100) faces, 6 layers of cations thick, in a 1×2 cell, at its crystal's own lattice, bare, doped with 1 × (a dopant's neutral group) in the cell. What changes is the dopant."], "method": "Plane-wave PAW DFT in VASP 6.6.1, with static nuclei and a 600 eV cutoff, on a neutral periodic film of Zr12Hf11GeO48 with 14 Å of vacuum and a dipole correction. It was cut from the crystal's r²SCAN+rVV10 structure (indexed on a cell of 5.248, 5.039 and 5.061 Å at 90.0°, 90.2° and 90.0°), with a face of 5.039 × 10.123 Å at 90.0°. Hf and Zr fill alternate planes, which cross the film. Energies are on a 2×1 k-mesh that is shifted off Γ. Levels are on a 2×1 one with Γ, which can miss a band's edge, and so are HSE06's energies, as differences from r²SCAN+rVV10's. One-shot HSE06 is HSE06's energy and levels on r²SCAN+rVV10's orbitals, without self-consistency. There is no vibrational energy, substrate or electrode. The cell has 24 cation sites, 4 in each layer, so the dopants aren't dilute. At each depth the learned potential PET-MAD, with an electrostatic term of ours, searched their sites and surroundings, from the undoped film's r²SCAN+rVV10 structure. The dopants stay in the named layers of cations, or for an anion beside them, and anything that only balances their charge may lie about a layer further. The middle is only 2 layers under a face's, so it isn't the bulk. It is both central layers, which dopants may share, so the sign of the vacuum's step there can depend on which the search took. A dopant may also take a Zr's place, and that Zr then takes a nearby Hf's in its layer. r²SCAN+rVV10 relaxed the lowest few, with every atom free and steps from PET-MAD, and the other functionals' values are single points on the lowest that keeps the phase, or failing that the lowest. For the solution energy the undoped film takes up 1 cation of rutile GeO2 and gives off 1 cation of monoclinic HfO2. By our own mark, a doped film keeps its phase if the bonds of the half of its cations that lie furthest from the dopants are, as vectors, within 0.16 Å of the undoped film's on average.", "known_errors": ["r²SCAN+rVV10's segregation energies, against 4 estimated from annealed surfaces (Y in ZrO2 and Al2O3, Ca in MgO and Mg in Al2O3): 143% off on average (our mark is 50%), and 3 are too large in size; 4 of 4 have the right sign. This missed our marks. Their trends across dopants, and the solution energies, are unchecked.", "The crystals' ionisation energies in HSE06, one-shot or self-consistent, against 9 from photoemission on oxides and GaN: 7% off on average (our mark is 10%), and 3 are too large in size; the changes between them are 71% off (mark 50%), and 24 of 27 go the right way. This missed our marks.", "A search with twice the effort, from another seed, found a lower form, by over 0.05 eV a cell, in 3 of 35 of the dopants' depths that keep their phase. The largest gain was 1.05 eV a cell, or 70% of their mean solution energy.", "In PBEsol, Quantum ESPRESSO's energies for each area differ from VASP's by 1.1% on average, in 82 of our bare films.", "On average over the 306 of our bare Hf0.5Zr0.5O2 films that had both, one-shot HSE06 differs from self-consistent HSE06 by 0.2% in the energy for each area, +0.05 eV (+0.6%) in the ionisation energy and +0.13 eV (+2.4%) in the gap.", "A dopant's own empty level may be further off. One-shot gaps are wider than self-consistent ones by 10% in TiO2, 32% in CeO2, and within 5% of them in our other compounds that had both.", "A doped film often has several nearly tied forms, and which is lowest can change the vacuum's step by 1 eV, or as much as its whole size."], "doubts": ["Some of these results are doubtful; see the notes after them."], "thickness_at_the_crystal's_density_nm": 1.57, "segregation_energy_eV_per_Ge": {"about": "The film's energy with the dopants there, over that with them in its middle.", "in the top layer": {"r²SCAN+rVV10": -0.529, "r²SCAN": -0.553, "PBEsol": -0.494, "LDA": -0.411, "one-shot HSE06": -0.584, "methods_agree_on_the_sign": "yes"}, "in the second layer": {"r²SCAN+rVV10": -0.025, "r²SCAN": -0.057, "PBEsol": -0.03, "LDA": 0.043, "one-shot HSE06": -0.085, "methods_agree_on_the_sign": "no"}}, "about_the_edges": "Against the vacuum beside each face. The film's own edges are its last filled and first empty levels, wherever in the film they lie.", "the_undoped_film's_own_edges_eV": {"r²SCAN+rVV10": {"top": {"ionisation_energy": 7.39, "electron_affinity": 3.5}, "bottom": {"ionisation_energy": 7.58, "electron_affinity": 3.69}, "gap": 3.89}, "one-shot HSE06": {"top": {"ionisation_energy": 8.16, "electron_affinity": 3.04}, "bottom": {"ionisation_energy": 8.35, "electron_affinity": 3.23}, "gap": 5.12}}, "about_the_sites": "Coordinations are Hoppe's effective ones, with their weighted bond lengths, and charges are Bader's.", "with_the_dopants": {"in the top layer": {"search": "PET-MAD relaxed 180 starts, of which 3 left the phase, and r²SCAN+rVV10 relaxed 4. Of PET-MAD's starts, 6 came from the forms that like dopants or hosts take. The others ended -0.27 (out of the phase), +0.32 and +0.32 eV from this one.", "r²SCAN+rVV10_change_in_the_bonds_far_from_them_A": 0.01, "that_change_in_each_layer_from_the_top_A": [0.22, 0.16, 0.04, 0.02, 0.01, 0.01], "solution_energy_eV_per_Ge": {"r²SCAN+rVV10": -0.571, "r²SCAN": -0.608, "PBEsol": -0.532, "LDA": -0.388, "one-shot HSE06": -0.595, "methods_agree_on_the_sign": "yes"}, "change_from_the_undoped_film_in_the_top's_vacuum_over_the_bottom's_eV": {"r²SCAN+rVV10": -0.07, "r²SCAN": -0.07, "PBEsol": -0.07, "LDA": -0.07}, "the_film's_own_edges_eV": {"r²SCAN+rVV10": {"top": {"ionisation_energy": 7.32, "electron_affinity": 3.19}, "bottom": {"ionisation_energy": 7.59, "electron_affinity": 3.46}, "gap": 4.13}, "one-shot HSE06": {"top": {"ionisation_energy": 8.09, "electron_affinity": 2.73}, "bottom": {"ionisation_energy": 8.36, "electron_affinity": 2.99}, "gap": 5.36}}, "r²SCAN+rVV10_sites": [{"what": "Ge", "depth_under_the_top_layer_A": -0.07, "coordination": 4.0, "bond_A": 1.795, "bader_charge_e": 2.4}]}, "in the second layer": {"search": "PET-MAD relaxed 181 starts, of which 83 left the phase, and r²SCAN+rVV10 relaxed 1. Of PET-MAD's starts, 7 came from the forms that like dopants or hosts take.", "r²SCAN+rVV10_change_in_the_bonds_far_from_them_A": 0.05, "that_change_in_each_layer_from_the_top_A": [0.3, 0.34, 0.16, 0.07, 0.04, 0.02], "solution_energy_eV_per_Ge": {"r²SCAN+rVV10": -0.067, "r²SCAN": -0.112, "PBEsol": -0.068, "LDA": 0.066, "one-shot HSE06": -0.096, "methods_agree_on_the_sign": "no"}, "change_from_the_undoped_film_in_the_top's_vacuum_over_the_bottom's_eV": {"r²SCAN+rVV10": 0.06, "r²SCAN": 0.06, "PBEsol": 0.05, "LDA": 0.05}, "the_film's_own_edges_eV": {"r²SCAN+rVV10": {"top": {"ionisation_energy": 7.46, "electron_affinity": 3.49}, "bottom": {"ionisation_energy": 7.59, "electron_affinity": 3.63}, "gap": 3.96}, "one-shot HSE06": {"top": {"ionisation_energy": 8.23, "electron_affinity": 3.03}, "bottom": {"ionisation_energy": 8.36, "electron_affinity": 3.16}, "gap": 5.2}}, "r²SCAN+rVV10_sites": [{"what": "Ge", "depth_under_the_top_layer_A": 2.63, "coordination": 4.0, "bond_A": 1.785, "bader_charge_e": 2.46}]}, "in the middle": {"search": "PET-MAD relaxed 70 starts, of which 70 left the phase, and r²SCAN+rVV10 relaxed 2. Of PET-MAD's starts, 6 came from the forms that like dopants or hosts take. None kept it in PET-MAD's first search, so one of DFT's starts had the dopants simply put in the undoped film. The others ended +0.00 (out of the phase) eV from this one.", "r²SCAN+rVV10_change_in_the_bonds_far_from_them_A": 0.27, "that_change_in_each_layer_from_the_top_A": [0.29, 0.48, 0.46, 0.34, 0.27, 0.19], "solution_energy_eV_per_Ge": {"r²SCAN+rVV10": -0.042, "r²SCAN": -0.055, "PBEsol": -0.038, "LDA": 0.022, "one-shot HSE06": -0.011, "methods_agree_on_the_sign": "too close to tell"}, "change_from_the_undoped_film_in_the_top's_vacuum_over_the_bottom's_eV": {"r²SCAN+rVV10": 0.13, "r²SCAN": 0.13, "PBEsol": 0.12, "LDA": 0.11}, "the_film's_own_edges_eV": {"r²SCAN+rVV10": {"top": {"ionisation_energy": 7.56, "electron_affinity": 3.45}, "bottom": {"ionisation_energy": 7.63, "electron_affinity": 3.52}, "gap": 4.11}, "one-shot HSE06": {"top": {"ionisation_energy": 8.33, "electron_affinity": 2.99}, "bottom": {"ionisation_energy": 8.4, "electron_affinity": 3.06}, "gap": 5.34}}, "r²SCAN+rVV10_sites": [{"what": "Ge", "depth_under_the_top_layer_A": 5.27, "coordination": 4.0, "bond_A": 1.783, "bader_charge_e": 2.46}]}}, "r²SCAN+rVV10_structure_with_the_dopants_in_the_top_layer": {"cell_A": [[5.039, 0.0, 0.0], [0.0, 10.123, 0.0], [0.0, 0.0, 29.3]], "fractional_positions": {"O": "0.4875 0.9645 0.7611; 0.0212 0.2424 0.7561; 0.4923 0.5022 0.7539; 0.0229 0.7245 0.7512; 0.9550 0.0045 0.7016; 0.5160 0.2183 0.6981; 0.0356 0.5055 0.6957; 0.4587 0.7109 0.6905; 0.4753 0.9733 0.6734; 0.5619 0.4543 0.6661; 0.9811 0.2577 0.6650; 0.9263 0.7740 0.6605; 0.0476 0.0282 0.6098; 0.0609 0.5332 0.6071; 0.5250 0.2333 0.6007; 0.5198 0.7345 0.5962; 0.5245 0.9864 0.5851; 0.5295 0.4898 0.5815; 0.0582 0.2837 0.5716; 0.0518 0.7807 0.5697; 0.9392 0.0384 0.5198; 0.9409 0.5348 0.5176; 0.4660 0.2382 0.5074; 0.4662 0.7396 0.5050; 0.4641 0.9908 0.4950; 0.4663 0.4909 0.4933; 0.9357 0.2858 0.4799; 0.9355 0.7867 0.4796; 0.0535 0.0382 0.4289; 0.0537 0.5375 0.4278; 0.5278 0.2400 0.4170; 0.5288 0.7403 0.4158; 0.5273 0.9916 0.4034; 0.5270 0.4917 0.4025; 0.0576 0.2854 0.3898; 0.0580 0.7855 0.3897; 0.9509 0.0323 0.3376; 0.9518 0.5316 0.3368; 0.4788 0.2401 0.3284; 0.4790 0.7403 0.3276; 0.4754 0.9911 0.3087; 0.4760 0.4912 0.3082; 0.9563 0.2742 0.2999; 0.9571 0.7739 0.2998; 0.9944 0.0057 0.2446; 0.9947 0.5057 0.2440; 0.4897 0.2374 0.2393; 0.4906 0.7380 0.2389", "Hf": "0.2598 0.0985 0.7298; 0.7324 0.1063 0.6432; 0.7364 0.6085 0.6368; 0.2636 0.1130 0.5521; 0.2650 0.6123 0.5481; 0.7311 0.1143 0.4606; 0.7327 0.6150 0.4593; 0.2611 0.1172 0.3696; 0.2614 0.6173 0.3688; 0.7369 0.1219 0.2773; 0.7374 0.6221 0.2768", "Ge": "0.2550 0.6083 0.7283", "Zr": "0.7342 0.8492 0.7231; 0.7693 0.3643 0.7230; 0.2559 0.3678 0.6320; 0.2466 0.8584 0.6304; 0.7322 0.8654 0.5400; 0.7387 0.3626 0.5399; 0.2593 0.3652 0.4496; 0.2609 0.8652 0.4495; 0.7379 0.8669 0.3594; 0.7390 0.3671 0.3593; 0.2524 0.8669 0.2696; 0.2511 0.3671 0.2696"}}, "notes_on_the_results": {"doubts": ["The film with the dopants in the top layer is only metastable. Another, in which the bonds far from them change by 0.44 Å, lies 0.27 eV a cell lower in r²SCAN+rVV10. No barrier towards the lower film was calculated, so this one may only rest on a shoulder on the way there.", "No film that was relaxed with the dopants in the middle keeps its phase: the bonds far from them change by 0.27 Å. So the values there, and the segregation energies that count from them, include that rearrangement of the film, and depend on the search.", "The undoped film may have such a lower form too, whether or not its own record has found one, so this doesn't show that the dopants cause it."]}, "run_times": ["a crystal's r²SCAN+rVV10 relaxation in VASP, with steps from PET-MAD, 2 runs (12 atoms): 281 to 473 s each on 16 vCPUs (AMD EPYC, Intel Xeon).", "a search of the faces with the learned potential PET-MAD, 4 runs (36 to 72 atoms): 195 to 496 s each on 16 vCPUs (AMD EPYC, Intel Xeon).", "a film's r²SCAN+rVV10 relaxation in VASP, with steps from PET-MAD, 15 runs (36 to 72 atoms): 745 to 3,173 s each on 16 vCPUs (AMD EPYC, Intel Xeon).", "a search of the dopants' sites with the learned potential PET-MAD, 6 runs (72 atoms): 97 to 277 s each on 32 vCPUs (AMD EPYC, Intel Xeon).", "a search of the dopants' sites with the learned potential PET-MAD, 6 runs (72 atoms): 66 to 133 s each on 8 vCPUs (AMD EPYC, Intel Xeon).", "a film's single points in VASP, in r²SCAN+rVV10, r²SCAN, PBEsol and the LDA, with Bader's charges by critic2, 4 runs (72 atoms): 1,305 to 1,614 s each on 16 vCPUs (AMD EPYC, Intel Xeon).", "a film's one-shot HSE06 single point in VASP, after one in r²SCAN+rVV10, 4 runs (72 atoms): 1,021 to 1,585 s each on 16 vCPUs (AMD EPYC, Intel Xeon).", "a crystal's single points in VASP, in r²SCAN+rVV10, r²SCAN, PBEsol and the LDA, with Bader's charges by critic2, 2 runs (6 to 24 atoms): 253 to 302 s each on 8 vCPUs (AMD EPYC).", "a crystal's one-shot HSE06 single point in VASP, after one in r²SCAN+rVV10 (24 atoms): 170 s on 16 vCPUs (AMD EPYC).", "a crystal's r²SCAN+rVV10 relaxation in VASP, with steps from PET-MAD (6 atoms): 334 s on 8 vCPUs (AMD EPYC).", "a crystal's one-shot HSE06 single point in VASP, after one in r²SCAN+rVV10, 2 runs (6 to 12 atoms): 135 to 269 s each on 8 vCPUs (AMD EPYC).", "a crystal's single points in VASP, in r²SCAN+rVV10, r²SCAN, PBEsol and the LDA, with Bader's charges by critic2 (12 atoms): 176 s on 16 vCPUs (AMD EPYC)."]}